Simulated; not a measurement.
{"material": "amorphous SiO₂/largely crystalline HfO₂ with an oxide layer of 75% Ge and 25% Th", "family": "dipole layers between amorphous silica and largely crystalline hafnia", "design": {"dopant": "Ge", "codopant": "Th", "share": 25}, "added_cations_1e14_per_cm2": {"Ge": 5.44, "Th": 1.81}, "method": "Learned potentials made this structure. NEP89 quenched the two films, and PET-MAD relaxed them, and then, with every mass set to 25 u, melted the middle of the stack at 5000 K, held it at 3200 K for 4.5 ps, cooled it to 1400 K in 9 ps and then to 100 K, and relaxed it. r²SCAN at 500 eV (PAW, Γ point, dipole correction) then relaxed it for up to 12 steps, towards 0.12 eV/Å. Atoms tagged 0 stayed where the potentials put them, and those tagged 2 moved as one body. The undoped stacks' and crystalline oxides' values were calculated beforehand in the DFT code, with the same PAW files. A threshold shift is the vacuum step of a blank, which is the same stack with a layer of HfO₂, less this stack's.", "check_against_measurements": "This method missed its check: for six elements, differences between mean shifts were 0.32 V off, where 0.25 was allowed and predicting no change gives 0.44. That supports a large change's direction, and not its size. The other quantities are unchecked. No measured shift was compared for Ge. No measured shift was compared for Th.", "limits": "There is no silicon channel, gate metal or fixed charge, and the layer was put at the interface by hand. The potentials have no explicit long-range electrostatics. PET-MAD's energies favour large dipoles more than r²SCAN's do, so it probably exaggerates differences between layers. The slab's free faces can set its gap. The melt's height is fixed by an assumed volume for each oxide, which the added thickness mostly repeats.", "note": "This is one small glass. Its step scatters from glass to glass by 0.6 to 1.2 V, depending on the layer, so only the mean of many is a prediction. A state's shares are as the DFT code divides it among the atoms, and another division would give other shares.", "zero_of_the_shifts": "The blank only adds HfO₂ to HfO₂, which should shift nothing, yet its vacuum step lies 0.26 ± 0.05 V from that of the stack with no layer, for an unknown cause. So the zero of these shifts is unsure by about that much, and those from the blank were mostly more negative than the measured ones. This layer's mean shift is negative from the blank and positive from the stack with no layer, so the calculation doesn't show which way it moves a threshold.", "threshold_shift_of_all_cells_V": {"mean": -0.106, "standard_error": 0.07, "cells": 124, "mean_from_the_stack_with_no_layer": 0.166}, "r2SCAN": {"vacuum_step_hafnia_less_silica_eV": -1.975, "slab_gap_eV": 3.538, "highest_filled_state_shares": {"O": 0.96, "Si": 0.04, "Hf": 0.0, "Ge": 0.01, "Th": 0.0}, "lowest_empty_state_shares": {"O": 0.43, "Si": 0.0, "Hf": 0.53, "Ge": 0.04, "Th": 0.0}, "threshold_shift_V": 0.273, "largest_force_left_eV_per_angstrom": 0.077, "dopants": {"Ge": {"effective_coordination_number": 4.12, "oxygen_bond_angstrom": 1.767, "share_of_its_oxygens_on_Si": 0.52, "share_of_its_oxygens_on_Hf": 0.3}, "Th": {"effective_coordination_number": 5.48, "oxygen_bond_angstrom": 2.306, "share_of_its_oxygens_on_Si": 0.36, "share_of_its_oxygens_on_Hf": 0.45}}, "Si_O_Si_bridges": 39, "oxygens_on_one_Si": 18, "O_O_bonds": 0}, "structure_from_the_learned_potentials": {"cell_angstrom": [10.5, 10.5, 29.0], "elements": "O O O O O Si Si Si Si O Si Si O O O O O O O O Si Si O O Si Si O O O O Si O O Si Si O O Si O O Si Si Si Si O Si O O O O O O Si Si O O O Si O O O O O Si O O O O O Si O O Hf O Hf Hf Hf Hf O O O O O O O O O O O Hf O O O O O O O O O O O O O O Hf Hf Hf O O O O O Hf Hf Hf O O O O O Hf Hf Hf Hf Hf Hf O Hf O Hf Hf O O O O O Hf Hf O O Hf O O O O Ge Th Ge Ge O O O Ge Th O O O Ge O O O O Ge O O O O O", "tags": "011010011110010011100101011000111100001111111011100001110000000000111001221111211121211221222121121212211212212121211212122122221122111121222112111111111111111111111111", "positions_angstrom": [[1.5, 6.109, 8.551], [2.05, 1.056, 9.79], [1.104, 9.741, 11.56], [9.453, 1.032, 5.224], [3.577, 9.488, 10.381], [4.208, 8.184, 6.229], [9.647, 2.476, 6.019], [8.53, 7.143, 10.752], [1.993, 9.8, 10.22], [4.251, 7.557, 14.249], [7.148, 4.623, 9.548], [3.072, 6.487, 8.418], [7.533, 4.379, 7.92], [3.176, 3.88, 10.758], [8.498, 3.562, 5.606], [2.8, 2.696, 7.543], [4.194, 1.405, 11.302], [1.258, 7.373, 12.88], [8.061, 8.695, 10.945], [9.347, 2.106, 7.582], [7.524, 4.675, 6.334], [1.399, 0.468, 15.02], [7.769, 8.031, 7.663], [9.927, 8.944, 13.664], [6.704, 9.218, 7.693], [0.459, 7.362, 8.812], [6.725, 5.4, 18.074], [3.265, 4.152, 5.459], [8.193, 6.123, 5.95], [9.105, 8.671, 5.423], [2.988, 2.346, 11.243], [8.74, 4.746, 14.841], [9.124, 0.466, 9.718], [8.126, 2.765, 12.005], [9.963, 10.041, 5.736], [0.976, 9.902, 5.216], [5.645, 8.907, 6.508], [2.952, 1.328, 8.408], [6.225, 0.298, 10.788], [5.226, 1.512, 14.517], [4.26, 5.139, 10.77], [4.586, 5.962, 13.916], [0.947, 8.931, 12.979], [4.339, 0.919, 15.716], [10.005, 7.118, 10.073], [2.338, 2.895, 5.987], [8.584, 6.497, 12.207], [3.653, 6.405, 9.949], [5.576, 4.596, 9.981], [3.351, 7.867, 7.582], [0.69, 3.065, 5.854], [9.98, 10.101, 7.358], [4.397, 5.188, 6.097], [4.953, 10.284, 9.896], [5.791, 9.124, 9.034], [1.856, 3.372, 19.99], [5.934, 4.643, 5.894], [2.359, 10.478, 5.831], [3.961, 5.355, 7.666], [3.424, 9.337, 5.409], [2.252, 0.192, 7.463], [2.692, 1.472, 5.237], [4.458, 0.77, 8.672], [8.807, 7.499, 6.556], [10.143, 7.243, 7.419], [4.354, 6.725, 5.482], [1.297, 8.742, 9.182], [7.626, 6.145, 9.843], [7.801, 3.462, 10.544], [9.003, 0.622, 8.139], [7.481, 0.161, 7.71], [4.465, 5.591, 12.329], [4.027, 5.147, 23.355], [5.177, 3.396, 23.78], [8.177, 8.777, 19.578], [5.748, 3.284, 18.152], [10.398, 6.779, 17.54], [0.274, 10.45, 18.317], [10.427, 3.406, 23.784], [9.113, 9.236, 17.732], [6.827, 10.454, 20.134], [4.818, 1.924, 19.462], [2.735, 3.404, 23.731], [0.491, 10.341, 16.21], [5.498, 5.147, 21.966], [9.524, 3.511, 19.864], [9.274, 7.016, 19.328], [5.496, 8.649, 21.963], [10.424, 10.405, 23.779], [7.371, 5.5, 15.918], [7.982, 10.403, 23.729], [8.024, 8.653, 21.772], [5.498, 1.65, 21.961], [6.935, 3.5, 19.932], [2.732, 10.4, 23.726], [9.349, 4.932, 17.732], [6.823, 8.775, 14.883], [2.776, 1.656, 21.771], [5.481, 7.027, 16.692], [2.774, 8.654, 21.767], [1.677, 1.541, 18.169], [5.174, 10.399, 23.776], [5.172, 6.897, 23.778], [4.085, 7.058, 19.171], [2.604, 8.544, 19.619], [1.362, 10.405, 22.253], [2.785, 5.246, 19.605], [8.025, 5.151, 21.774], [10.423, 6.902, 23.78], [1.464, 3.546, 16.442], [7.98, 6.906, 23.729], [3.868, 10.077, 19.14], [6.616, 3.4, 22.254], [2.921, 1.475, 19.685], [1.366, 3.406, 22.255], [4.156, 4.386, 18.486], [6.467, 8.717, 18.329], [8.027, 1.655, 21.773], [9.396, 10.425, 19.907], [7.984, 3.403, 23.731], [5.641, 0.172, 18.454], [4.025, 8.648, 23.352], [9.275, 8.652, 23.357], [8.299, 5.147, 19.552], [6.612, 6.899, 22.255], [9.278, 5.152, 23.358], [2.731, 6.904, 23.722], [4.03, 1.649, 23.355], [6.795, 6.903, 20.069], [8.391, 1.753, 19.651], [6.613, 10.401, 22.254], [0.247, 8.654, 21.967], [4.668, 9.834, 16.194], [1.275, 5.369, 18.33], [1.859, 9.8, 14.007], [1.564, 10.343, 20.12], [9.279, 1.654, 23.358], [0.48, 3.367, 18.214], [0.248, 1.658, 21.968], [2.776, 5.149, 21.769], [1.361, 6.903, 22.251], [1.702, 6.886, 20.262], [6.514, 3.56, 16.118], [0.246, 5.153, 21.965], [1.709, 2.239, 12.175], [5.758, 7.009, 18.51], [9.97, 6.311, 13.84], [5.277, 8.3, 15.454], [0.505, 2.852, 13.247], [7.021, 3.119, 13.156], [4.758, 1.638, 17.092], [7.087, 1.578, 18.126], [7.908, 10.425, 10.878], [8.713, 9.704, 15.455], [1.037, 6.293, 15.806], [6.106, 5.754, 14.425], [8.348, 1.13, 12.084], [6.747, 2.398, 14.738], [1.193, 8.473, 18.187], [8.935, 7.115, 16.041], [0.339, 1.542, 14.369], [1.085, 4.403, 13.85], [1.934, 4.822, 15.402], [7.909, 1.208, 15.199], [9.59, 3.4, 12.419], [9.708, 1.727, 18.054], [2.785, 1.153, 15.44], [3.576, 5.036, 14.844]]}, "structure_after_r2SCAN": {"cell_angstrom": [10.5, 10.5, 29.0], "elements": "O O O O O Si Si Si Si O Si Si O O O O O O O O Si Si O O Si Si O O O O Si O O Si Si O O Si O O Si Si Si Si O Si O O O O O O Si Si O O O Si O O O O O Si O O O O O Si O O Hf O Hf Hf Hf Hf O O O O O O O O O O O Hf O O O O O O O O O O O O O O Hf Hf Hf O O O O O Hf Hf Hf O O O O O Hf Hf Hf Hf Hf Hf O Hf O Hf Hf O O O O O Hf Hf O O Hf O O O O Ge Th Ge Ge O O O Ge Th O O O Ge O O O O Ge O O O O O", "tags": "011010011110010011100101011000111100001111111011100001110000000000111001221111211121211221222121121212211212212121211212122122221122111121222112111111111111111111111111", "positions_angstrom": [[1.5, 6.109, 8.551], [2.117, 1.115, 9.841], [1.16, 9.735, 11.506], [9.453, 1.032, 5.224], [3.601, 9.382, 10.266], [4.208, 8.184, 6.229], [9.647, 2.476, 6.019], [8.563, 7.104, 10.783], [2.043, 9.69, 10.176], [4.468, 7.449, 14.064], [7.223, 4.584, 9.545], [3.072, 6.487, 8.418], [7.533, 4.379, 7.92], [3.33, 3.587, 10.616], [8.498, 3.562, 5.606], [2.8, 2.696, 7.543], [4.275, 1.071, 11.204], [1.502, 7.342, 12.731], [8.119, 8.66, 10.99], [9.347, 2.106, 7.582], [7.524, 4.675, 6.334], [1.634, 0.431, 14.918], [7.769, 8.031, 7.663], [10.162, 8.843, 13.616], [6.704, 9.218, 7.693], [0.45, 7.338, 8.801], [7.059, 5.389, 17.902], [3.265, 4.152, 5.459], [8.193, 6.123, 5.95], [9.105, 8.671, 5.423], [3.075, 2.058, 11.104], [9.005, 4.694, 14.713], [9.222, 0.421, 9.698], [8.362, 2.714, 11.925], [9.963, 10.041, 5.736], [0.976, 9.902, 5.216], [5.645, 8.907, 6.508], [2.952, 1.328, 8.408], [6.385, 0.359, 10.722], [5.443, 1.487, 14.352], [4.299, 4.946, 10.683], [4.784, 5.842, 13.777], [1.154, 8.883, 12.903], [4.59, 0.848, 15.556], [10.028, 7.081, 10.076], [2.338, 2.895, 5.987], [8.692, 6.449, 12.229], [3.641, 6.243, 9.948], [5.652, 4.474, 9.927], [3.351, 7.867, 7.582], [0.69, 3.065, 5.854], [9.98, 10.101, 7.358], [4.397, 5.188, 6.097], [4.98, 10.371, 9.973], [5.815, 9.179, 9.054], [2.194, 3.34, 19.844], [5.934, 4.643, 5.894], [2.359, 10.478, 5.831], [3.961, 5.355, 7.666], [3.424, 9.337, 5.409], [2.252, 0.192, 7.463], [2.692, 1.472, 5.237], [4.458, 0.77, 8.672], [8.807, 7.499, 6.556], [10.143, 7.243, 7.419], [4.354, 6.725, 5.482], [1.273, 8.73, 9.13], [7.64, 6.115, 9.885], [7.962, 3.439, 10.502], [9.003, 0.622, 8.139], [7.481, 0.161, 7.71], [4.528, 5.368, 12.245], [4.389, 5.119, 23.2], [5.539, 3.368, 23.625], [8.505, 8.726, 19.43], [6.055, 3.234, 18.003], [10.693, 6.748, 17.405], [0.604, 10.403, 18.183], [10.789, 3.377, 23.629], [9.461, 9.123, 17.624], [7.157, 10.403, 19.979], [5.15, 1.876, 19.306], [3.097, 3.375, 23.576], [0.75, 10.262, 16.097], [5.859, 5.119, 21.811], [9.846, 3.47, 19.744], [9.613, 6.964, 19.224], [5.858, 8.62, 21.809], [10.785, 10.376, 23.624], [7.595, 5.457, 15.725], [8.344, 10.375, 23.574], [8.386, 8.624, 21.617], [5.86, 1.622, 21.806], [7.258, 3.474, 19.777], [3.094, 10.372, 23.572], [9.695, 4.89, 17.624], [7.073, 8.663, 14.677], [3.138, 1.627, 21.616], [5.758, 6.983, 16.509], [3.136, 8.626, 21.612], [1.999, 1.496, 18.026], [5.536, 10.371, 23.621], [5.534, 6.869, 23.624], [4.424, 7.025, 19.005], [2.947, 8.504, 19.455], [1.724, 10.377, 22.098], [3.111, 5.215, 19.442], [8.387, 5.123, 21.619], [10.785, 6.873, 23.625], [1.71, 3.482, 16.31], [8.342, 6.878, 23.575], [4.2, 10.043, 18.983], [6.978, 3.371, 22.099], [3.25, 1.434, 19.525], [1.728, 3.378, 22.101], [4.483, 4.349, 18.336], [6.809, 8.678, 18.129], [8.389, 1.626, 21.618], [9.727, 10.378, 19.767], [8.346, 3.375, 23.576], [5.968, 0.128, 18.297], [4.387, 8.62, 23.197], [9.637, 8.624, 23.202], [8.631, 5.112, 19.401], [6.974, 6.871, 22.1], [9.64, 5.123, 23.203], [3.093, 6.876, 23.568], [4.392, 1.621, 23.2], [7.119, 6.887, 19.908], [8.717, 1.711, 19.499], [6.975, 10.372, 22.099], [0.608, 8.626, 21.812], [4.908, 9.752, 15.967], [1.61, 5.34, 18.181], [2.085, 9.771, 13.891], [1.907, 10.305, 19.971], [9.641, 1.626, 23.204], [0.785, 3.332, 18.092], [0.61, 1.63, 21.813], [3.138, 5.121, 21.614], [1.722, 6.875, 22.096], [2.05, 6.859, 20.115], [6.785, 3.511, 15.988], [0.608, 5.125, 21.81], [2.046, 2.051, 12.312], [6.088, 6.976, 18.318], [10.237, 6.246, 13.712], [5.515, 8.22, 15.235], [0.74, 2.769, 13.178], [7.31, 3.098, 13.108], [5.082, 1.545, 16.928], [7.412, 1.538, 17.99], [8.018, 10.386, 10.861], [8.94, 9.587, 15.373], [1.302, 6.238, 15.67], [6.319, 5.653, 14.236], [8.533, 1.08, 12.058], [6.988, 2.31, 14.638], [1.532, 8.435, 18.045], [9.2, 7.056, 15.91], [0.525, 1.505, 14.345], [1.337, 4.336, 13.729], [2.184, 4.756, 15.282], [8.083, 1.091, 15.164], [9.877, 3.298, 12.253], [10.032, 1.682, 17.931], [3.027, 1.108, 15.338], [3.836, 4.952, 14.797]]}, "run_times": ["melt and quench of 2 cells with the learned potential PET-MAD, 64 runs (168 atoms): 2,076 to 5,942 s each on 4 vCPUs (AMD EPYC, Intel Xeon).", "r²SCAN relaxation, 127 runs (168 atoms): 163 to 1,431 s each on 16 vCPUs (AMD EPYC, Intel Xeon).", "HSE06 single point, 4 runs (168 atoms): 518 to 877 s each on 16 vCPUs (AMD EPYC, Intel Xeon)."]}